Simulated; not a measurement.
{"formula": "NaTiGe(PO4)3", "space_group": "R-3", "property": "effective masses", "method": {"name": "r²SCAN without spin–orbit coupling or phonons, as the bare bands' conductivity masses, averaged over each edge's carriers at 300 K", "program": "The DFT code and BoltzTraP2 26.3.1"}, "notes": ["A carrier's mass is the harmonic mean over directions.", "The distance to the next band is the least at one k-point, among the states within 0.1 eV of the edge.", "A density-of-states mass gives the effective density of states at 300 K, and can lie under the conductivity mass where a band isn't parabolic.", "Values are capped at 50 mₑ. A heavier mass is only rough, and the interpolation's noise can make it far too light.", "Coordinates of k are in the reciprocal axes of the conventional cell.", "The remaining notes are on the crystal's structure and ground state.", "In a wide-gap oxide of Ti, V, Nb, Ta, Mo or W, the gap in r²SCAN is typically 0 to 15% below the measured edge of absorption, by our tests."], "caution": "Some of these results are doubtful; see the notes after them.", "values": {"electron_mass_mₑ": 42, "electron_masses_by_direction_mₑ": {"in the ab plane": 36, "along c": "over 50"}, "electron_density_of_states_mass_mₑ": 25, "effective_density_of_conduction_states_at_300_K_per_cm3": 3.2e+21, "conduction_bottom_at": "zone-boundary point k = (0, 0.5, 1)", "distance_to_the_next_conduction_band_eV": 0.0, "hole_mass_mₑ": 19, "hole_masses_by_direction_mₑ": {"in the ab plane": 18, "along c": 20}, "hole_density_of_states_mass_mₑ": 21, "effective_density_of_valence_states_at_300_K_per_cm3": 2.4e+21, "valence_top_at": "near k = (0.14, 0.21, 0.69)", "distance_to_the_next_valence_band_eV": 0.0}, "structure": {"cell": {"a": 8.274, "c": 21.791}, "sites": [["Na", "3a", 0, 0, 0], ["Na", "3b", 0, 0, 0.5], ["Ti", "6c", 0, 0, 0.144], ["Ge", "6c", 0, 0, 0.3526], ["P", "18f", 0.0037, 0.2889, 0.2526], ["O", "18f", 0.0159, 0.1981, 0.1929], ["O", "18f", 0.0126, 0.8239, 0.0867], ["O", "18f", 0.0597, 0.8483, 0.6934], ["O", "18f", 0.0679, 0.8643, 0.4062]], "relaxed_in": "r²SCAN", "starting_structure": "a calculated one from the Open Quantum Materials Database"}, "ground_state": {"method": "r²SCAN", "program": "dft", "energy_above_hull_meV_per_atom": 2, "magnetic_order": "none"}, "notes_on_the_results": {"notes": ["Electrons, whose edge lies at the zone-boundary point k = (0, 0.5, 1): 36.0 mₑ in the ab plane and 63 along c, with a harmonic mean of 42.1. Their density-of-states mass, with all bands and valleys, is 25.3 mₑ. At the edge's own wavevector, the next band lies 0.07 eV higher. Among the states within 0.1 eV of the edge, that vertical distance falls to zero.", "The valence band comes within 0.02 eV of its top at the zone-boundary point k = (0, 0.5, 1) too.", "A check of the slopes at some points suggests that the interpolation makes the holes about 8% too heavy."], "on_the_method": {"known_error": "We have no test on bands as narrow as its electrons' and holes', whose masses depend strongly on the functional, and whose real carriers often hop as small polarons."}}, "run_times": {"this_property": ["r²SCAN single point with band energies, 5 runs (36 atoms, 3×3×3 k-mesh): from 11 s (bands at 23 k-points) to 65 s (bands at 320 k-points) on 16 vCPUs (Intel Xeon), summing to 3.5 min.", "r²SCAN single point with band energies (36 atoms, 3×3×3 k-mesh, bands at 1 k-point): 13 s on 4 vCPUs (Intel Xeon).", "BoltzTraP2, band interpolation and Boltzmann transport (36 atoms, 15 bands, 243 irreducible k-points): 5 s on 4 vCPUs (Intel Xeon).", "Together these used 57 vCPU-minutes."]}}